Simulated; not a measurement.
{"formula": "Cs5Fe3O6", "space_group": "P2_12_12_1", "property": "orbital make-up of the electronic states", "method": {"name": "r²SCAN+U (U = 2.5 eV on Fe), with Löwdin's projections of the states", "program": "our DFT code", "known_error": "In our tests on eleven compounds of Cr to Ni, VASP's U, which acts on other orbitals than our DFT code's, gave the d states 1 to 9 points more of the valence edge, in one made the lowest empty state another band's, and moved the d states' centre up by up to 0.4 eV and the anion's p down by up to 0.6 in the five where those were compared, while another choice of orbitals often changes a share by 10 to 60% of itself."}, "notes": ["Our DFT code projects the states on free atoms' orbitals, made orthogonal by Löwdin's method, and our own script averages over energy, so counts and shares are approximate.", "A shell's centre is the mean energy of the middle 80% of its filled states, over all its element's atoms, and its marks are the means around their 10% and 90% points. Its count includes its share of the bonds, so a formally empty shell has one too.", "What a shell has below the lowest energy that is counted, as in the 2s bands of N, O and F, is left out, so its count can be short.", "Energies are from the valence-band top, and states are counted down to −12 eV, or −17 for Cs 5p. A shell may have gaps between its marks, so its centre is a mean and needn't be a level. Weight in a distant band can pull a mark far out, and the centre too.", "The U lowers the filled states of the shell that it acts on and raises the empty ones, so these figures depend on its size.", "The shares of the highest filled and the lowest empty state are means over any states that are degenerate with them. Those within 0.3 eV can differ, since a flatter band nearby can outweigh that state.", "The empty d shell of Cs isn't projected on, so the other atoms' shares take in part of that weight.", "These states are calculated without spin–orbit coupling, which would split Cs 5p.", "The remaining notes are on the crystal's structure and ground state.", "In our tests on oxides, the gap in r²SCAN with a U missed measured ones by 0.5 eV on average, and was about as often too wide as too narrow.", "r²SCAN+U can choose the wrong magnetic order, or give one to a crystal that really has none."], "caution": "Some of these results are doubtful; see the notes after them.", "structure": {"cell": {"a": 8.011, "b": 9.393, "c": 17.192}, "sites": [["Cs", "4a", 0.0223, 0.2282, 0.1092], ["Cs", "4a", 0.0146, 0.7913, 0.1573], ["Cs", "4a", 0.0453, 0.306, 0.8859], ["Cs", "4a", 0.1986, 0.5141, 0.709], ["Cs", "4a", 0.2602, 0.9316, 0.9736], ["Fe", "4a", -0.0073, 0.2, 0.6347], ["Fe", "4a", 0.2114, 0.4627, 0.5057], ["Fe", "4a", 0.232, 0.9666, 0.7578], ["O", "4a", 0.0711, 0.9833, 0.3047], ["O", "4a", 0.1028, 0.8053, 0.7833], ["O", "4a", 0.1052, 0.322, 0.5655], ["O", "4a", 0.1464, 0.0624, 0.6697], ["O", "4a", 0.185, 0.606, 0.915], ["O", "4a", 0.2033, 0.6547, 0.5258]], "relaxed_in": "r²SCAN+U (U = 2.5 eV on Fe)", "starting_structure": "a calculated one from the Materials Cloud three-dimensional crystals database, as copied in the data set Massive Atomic Diversity"}, "values": {"filled_shells": {"Cs 5p": {"electrons_per_atom": 5.9, "centre_eV": -8.58, "lower_mark_eV": -9.3, "upper_mark_eV": -7.9}, "Fe 3d": {"electrons_per_atom": 6.0, "centre_eV": -3.69, "lower_mark_eV": -6.2, "upper_mark_eV": -0.3}, "O 2p": {"electrons_per_atom": 5.3, "centre_eV": -2.27, "lower_mark_eV": -5.1, "upper_mark_eV": -0.7}}, "shares_within_0.3_eV_of_the_valence_band_top_percent": {"Fe 3d": 48, "O 2p": 38, "the rest": 14}, "shares_within_0.3_eV_of_the_conduction_band_bottom_percent": {"Fe 3d": 53, "O 2p": 7, "the rest": 40}, "shares_of_the_highest_filled_state_percent": {"O 2p": 69, "Fe 3d": 26, "the rest": 5}, "shares_of_the_lowest_empty_state_percent": {"Fe 3d": 5, "O 2p": 2, "the rest": 93}, "other_spins_edge_below_the_valence_band_top_eV": 0.07, "other_spins_edge_above_the_conduction_band_bottom_eV": 0.29, "top_and_bottom_have_opposite_spins": false}, "ground_state": {"method": "r²SCAN+U", "program": "our DFT code", "energy_above_hull_meV_per_atom": 1, "magnetic_order": "ferrimagnetic"}, "notes_on_the_results": {"notes": ["The highest energy at which Cs 5p holds most of the states is −7.79 eV, and the next band begins 1.30 eV above that.", "The rest of the states lies in shells that aren't named, such as most elements' outer s, or in no orbital, as between the atoms. At the conduction-band bottom it is so large that the named shells are a poor description. Most metals' empty p shells aren't projected on, so their neighbours' counts and shares take in part of that weight.", "The remaining notes are on the crystal's structure and ground state.", "The electrons with a U may settle in several states, and this is the lowest that a search found in this cell."]}, "run_times": {"this_property": ["Our DFT code, r²SCAN+U single point with density of states (56 atoms, 3×3×3 k-mesh, 168-point k-mesh for the density of states, spin-polarised): 31 min on 16 vCPUs (Intel Xeon)."]}}